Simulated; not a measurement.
{"formula": "CsHI4", "space_group": "P-1", "property": "orbital make-up of the electronic states", "method": {"name": "r²SCAN+rVV10, with Löwdin's projections of the states", "program": "our DFT code", "known_error": "In our tests on 61 crystals, our DFT code and VASP agreed within 0.05 eV on a centre and 1 point on a share nine times in ten, but another choice of orbitals often changes a share by 10 to 60% of itself, and typically moves a centre by 0.1 eV, or by 0.3 for an early metal's d and 0.7 for a metal's p."}, "notes": ["Our DFT code projects the states on free atoms' orbitals, made orthogonal by Löwdin's method, and our own script averages over energy, so counts and shares are approximate.", "A shell's centre is the mean energy of the middle 80% of its filled states, over all its element's atoms, and its marks are the means around their 10% and 90% points. Its count includes its share of the bonds, so a formally empty shell has one too.", "Energies are from the valence-band top, and states are counted down to −12 eV, or −17 for Cs 5p and I 5p. A shell may have gaps between its marks, so its centre is a mean and needn't be a level. Weight in a distant band can pull a mark far out, and the centre too.", "The shares of the highest filled and the lowest empty state are means over any states that are degenerate with them. Those within 0.3 eV can differ, since a flatter band nearby can outweigh that state.", "The rest of the states lies in shells that aren't named, such as most elements' outer s, or in no orbital, as between the atoms. Most metals' empty p shells aren't projected on, so their neighbours' counts and shares take in part of that weight.", "The empty d shell of Cs isn't projected on, so the other atoms' shares take in part of that weight.", "These states are calculated without spin–orbit coupling, which would split Cs 5p and I 5p.", "The remaining notes are on the crystal's structure and ground state.", "The gap of a halide in r²SCAN+rVV10 is typically 25 to 35% too narrow, by our tests.", "With spin–orbit coupling a gap in r²SCAN+rVV10 is usually too narrow, so it needn't be nearer the real one than the gap without."], "caution": "The crystal's structure or ground state is in some doubt; see the notes after the results.", "values": {"filled_shells": {"Cs 5p": {"electrons_per_atom": 6.0, "centre_eV": -7.57, "lower_mark_eV": -7.6, "upper_mark_eV": -7.5}, "H 1s": {"electrons_per_atom": 0.7, "centre_eV": -4.67, "lower_mark_eV": -4.9, "upper_mark_eV": -3.6}, "I 5p": {"electrons_per_atom": 5.2, "centre_eV": -1.52, "lower_mark_eV": -4.0, "upper_mark_eV": -0.3}}, "shares_within_0.3_eV_of_the_valence_band_top_percent": {"I 5p": 97, "the rest": 3}, "shares_within_0.3_eV_of_the_conduction_band_bottom_percent": {"I 5p": 95, "the rest": 5}, "shares_of_the_highest_filled_state_percent": {"I 5p": 96, "the rest": 4}, "shares_of_the_lowest_empty_state_percent": {"I 5p": 95, "the rest": 5}}, "structure": {"cell": {"a": 7.817, "b": 7.566, "c": 9.218, "alpha": 106.96, "beta": 100.72, "gamma": 92.56}, "sites": [["Cs", "2i", 0.1813, 0.2212, 0.353], ["H", "2i", 0.3273, 0.2196, 0.8951], ["I", "2i", 0.1205, 0.2342, 0.916], ["I", "2i", 0.2984, 0.6604, 0.7208], ["I", "2i", 0.3297, 0.7401, 0.4312], ["I", "2i", 0.3743, 0.795, 0.1361]], "relaxed_in": "r²SCAN+rVV10", "starting_structure": "a calculated one from the Alexandria database"}, "ground_state": {"method": "r²SCAN+rVV10", "program": "our DFT code", "energy_above_hull_meV_per_atom": 37, "magnetic_order": "none"}, "notes_on_the_results": {"notes": ["The highest energy at which Cs 5p holds most of the states is −7.51 eV, and the next band begins 2.50 eV above that.", "The remaining notes are on the crystal's structure and ground state.", "The crystal's relaxation moved far from the starting structure.", "Started from a learned potential's guess instead, DFT relaxes the crystal into another form, with space group P-1 and 41.24 Å³ per atom, which is 15 meV per atom lower, and which the energy above the hull doesn't count."]}, "run_times": {"this_property": ["Our DFT code, r²SCAN+rVV10 single point with density of states (12 atoms, 48 k-points, 448-point k-mesh for the density of states): 34 s on 16 vCPUs (AMD EPYC)."]}}